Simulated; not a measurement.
{"formula": "AgCuNiF6", "space_group": "P-31c", "property": "band gap", "method": {"name": "HSE06, without phonons or spin–orbit coupling", "program": "dft", "known_error": "In our tests on 44 magnetic insulators of 3d metals, HSE06 missed the measured gap, mostly an edge of absorption, by 0.7 eV on average, and was usually too wide."}, "notes": ["HSE06's band edges were sought on its k-mesh, at points where the ground state's bands lie at or near their edges, and where its own levels pointed to a narrower gap. So a place that symmetry doesn't fix is usually taken from those bands, and is only rough.", "HSE06 can hold up moments and open a false gap in a compound that is really a metal, as many with one d electron or a mixed valence are.", "Coordinates of k are in the reciprocal axes of the conventional cell.", "The remaining notes are on the crystal's structure and ground state.", "r²SCAN+U can choose the wrong magnetic order, or give one to a crystal that really has none."], "structure": {"cell": {"a": 5.161, "c": 9.951}, "sites": [["Ag", "2b", 0, 0, 0], ["Cu", "2c", "1/3", "2/3", 0.25], ["Ni", "2d", "2/3", "1/3", 0.25], ["F", "12i", 0.0119, 0.3659, 0.1432]], "relaxed_in": "r²SCAN+U (U = 2.4 eV on Ni)", "starting_structure": "a calculated one from the Alexandria database"}, "values": {"band_gap_eV": 1.18, "gap_type": "direct", "valence_top_at": "near k = (0.33, 0.33, 0.34)", "conduction_bottom_at": "near k = (0.33, 0.33, 0.34)", "least_direct_gap_eV": 1.18, "sizes_of_the_largest_moments_within_atomic_spheres_μB": {"Ni": 1.77, "Cu": 1.19, "F": 0.14}}, "ground_state": {"method": "r²SCAN+U", "program": "dft", "energy_above_hull_meV_per_atom": 17, "band_gap_eV": 0.43, "magnetic_order": "antiferromagnetic"}, "notes_on_the_results": {"notes": ["The conduction bands are as low at a point near k = (0.33, 0.33, 0.17), to within 0.01 eV."]}, "run_times": {"this_property": ["HSE06 single point with band energies (18 atoms, 48 k-points, bands at 8 k-points, spin-polarised): 2.8 min on 16 vCPUs (AMD EPYC)."]}}